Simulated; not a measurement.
{"formula": "Rb2(NH3)2C2", "space_group": "C2/m", "property": "Bader charges", "method": {"name": "r²SCAN, with Bader's analysis of the density", "program": "our DFT code", "known_error": "In our tests on over 100 crystals, our DFT code's and VASP's mean charges of an element differed by 0.01 e in the median, and by about 0.3 e at most, in perchlorates, where our DFT code's match a calculation with all the electrons."}, "notes": ["A Bader charge is not an oxidation state: in a salt it's usually smaller, and in an alloy it also counts how the atoms share the space.", "Our own script averages the atoms' charges, and gives any maximum of the density on a bond between two like atoms of a non-metal or metalloid to those atoms.", "The remaining notes are on the crystal's structure and ground state.", "The gap in r²SCAN is typically 20 to 30% too narrow, by our tests."], "values": {"mean_charges_e": {"Rb": 0.85, "C": -0.75, "N": -1.28, "H": 0.39}, "mean_basin_volumes_Å3": {"Rb": 27.0, "C": 19.5, "N": 18.9, "H": 3.2}}, "structure": {"cell": {"a": 10.759, "b": 4.92, "c": 11.516, "beta": 99.59}, "sites": [["Rb", "4i", 0.0801, 0, 0.3386], ["Rb", "4i", 0.3107, 0, 0.8998], ["C", "4i", 0.0076, 0, 0.947], ["C", "4i", 0.4507, 0, 0.4621], ["N", "4i", 0.2351, 0, 0.6258], ["N", "4i", 0.3749, 0, 0.1761], ["H", "4i", 0.2993, 0, 0.5688], ["H", "4i", 0.3919, 0, 0.2666], ["H", "8j", 0.0808, 0.3329, 0.8521], ["H", "8j", 0.1786, 0.1674, 0.6033]], "relaxed_in": "r²SCAN", "starting_structure": "a calculated one from the Materials Cloud three-dimensional crystals database, as copied in the data set Massive Atomic Diversity"}, "ground_state": {"method": "r²SCAN", "program": "our DFT code", "energy_above_hull_meV_per_atom": 188, "magnetic_order": "none"}, "run_times": {"this_property": ["Our DFT code, r²SCAN single point with Bader charges (24 atoms, 144 k-points): 11 s on 16 vCPUs (AMD EPYC)."]}}